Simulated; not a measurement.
{"formula": "KSn2VF8", "space_group": "P-1", "property": "relaxed structure and formation energy", "method": {"name": "r²SCAN+U+rVV10 (U = 1 eV on V)", "program": "dft", "known_error": "On oxides and halides with a U in our tests, it missed measured formation enthalpies by 0.03 eV per atom and volumes by 2% on average; but in 131 F-rich crystals, r²SCAN+rVV10, mostly without a U, made every volume smaller than the measured one, by 6% on average. Its competing phases and elements may have used any of our builds. Put on one zero, their energies agreed within 0.13 meV per atom in nine of ten, but about one magnetic run in fifty ended in another state."}, "notes": ["A learned potential took the relaxation's first steps, and DFT finished it. No distortion of lower symmetry was looked for, except any that an order of spins or orbitals brings, so the crystal may be unstable against one.", "The values with spin–orbit coupling rest on a further run, with no atom moved and the spins started along c. All the others leave it out.", "The hull is built from a list of measured and predicted phases of these elements, in the same method. Most of those were relaxed by a learned potential and then loosely by DFT, which in a few left the potential's cell as it was.", "The energies of the metals with a U, and of O₂, F₂ and Cl₂, each have a shift that is fitted to measured formation enthalpies.", "In our tests on fluorides of Cr and Co, the method favoured the metal's higher valence by about 0.2 eV per metal atom, which bears on the energy above the hull.", "A label such as F1 counts that element's sites, in the structure's order.", "The formation energy is relative to bcc K, grey Sn, V's fitted energy and F₂'s fitted energy.", "Our list of phases has no other structure of this formula, so none was compared.", "In our tests on five chlorides and bromides, the gap in r²SCAN with a U was up to 1.5 eV too narrow. We have tested no fluoride, whose gap may be several eV too narrow.", "r²SCAN+U+rVV10 can choose the wrong magnetic order, or give one to a crystal that really has none."], "caution": "Some of these results are doubtful; see the notes after them.", "structure": {"cell": {"a": 5.296, "b": 5.056, "c": 7.036, "alpha": 95.89, "beta": 97.25, "gamma": 90.75}, "sites": [["K", "1a", 0, 0, 0], ["Sn", "2i", 0.5044, 0.5011, 0.2624], ["V", "1b", 0, 0, 0.5], ["F", "2i", 0.028, 0.289, 0.3528], ["F", "2i", 0.2604, 0.1563, 0.7227], ["F", "2i", 0.2591, 0.832, 0.3618], ["F", "2i", 0.2841, 0.5895, 0.0065]], "relaxed_in": "r²SCAN+U+rVV10 (U = 1 eV on V)", "before_relaxation": {"source": "a calculated one from the Alexandria database", "space_group": "P-1", "cell": {"a": 5.396, "b": 5.422, "c": 7.428, "alpha": 96, "beta": 91.75, "gamma": 92.71}, "sites": [["K", "1a", 0, 0, 0], ["Sn", "2i", 0.4993, 0.5161, 0.2619], ["V", "1b", 0, 0, 0.5], ["F", "2i", 0.1048, 0.2381, 0.3357], ["F", "2i", 0.2261, 0.1649, 0.7134], ["F", "2i", 0.2701, 0.791, 0.4156], ["F", "2i", 0.319, 0.6518, 0.0371]]}}, "values": {"formation_energy_eV_per_atom": -2.79, "energy_above_hull_meV_per_atom": 34, "band_gap_eV": 1.85, "gap_is_direct": false, "least_direct_gap_eV": 1.88, "density_g_per_cm3": 4.28, "volume_Å3_per_atom": 15.49, "magnetic_order": "ferromagnetic", "kind_of_order_is_decided_in_this_method": false, "net_moment_μB_per_formula_unit": 2.0, "formation_energy_with_spin_orbit_eV_per_atom": -2.784, "band_gap_with_spin_orbit_eV": 1.84, "dimensions_of_bonding": 3, "is_polar": false, "nearest_neighbours_Å": {"V–F": 1.89, "Sn–F": 2.11, "K–F": 2.58}, "neighbours": {"K": "10 F (8 at 2.58 to 2.95 and 2 at 3.31 Å)", "Sn": "4 F (2 at 2.11, 1 at 2.24 and 1 at 2.33 Å) [SnF₄, all to one side, with angles of 68 to 134°]", "V": "6 F (2 at 1.89, 2 at 1.94 and 2 at 2.04 Å) [VF₆ octahedron, angles 86 to 94°]", "F1": "1 V at 1.89 Å and 1 K at 2.73 Å", "F2 and F3": "1 V at 1.94 to 2.04 Å, 1 Sn at 2.11 to 2.24 Å (V–F–Sn 128 to 157°) and 1 K at 2.70 to 2.95 Å", "F4": "2 Sn at 2.11 and 2.33 Å (112° apart) and 2 K at 2.58 and 3.31 Å"}, "shortest_distances_of_other_pairs_Å": {"Sn–Sn": 3.35, "K–V": 3.52, "Sn–V": 3.73, "K–Sn": 3.82}, "lowest_mixture_of_other_formulas": [{"formula": "SnF2", "space_group": "Pbcn", "share_of_atoms": 0.5, "formation_energy_eV_per_atom": -2.426, "structure_is_from": "our own calculations"}, {"formula": "KVF4", "space_group": "Pbcm", "share_of_atoms": 0.5, "formation_energy_eV_per_atom": -3.22, "structure_is_by_analogy": true}], "energy_above_that_mixture_meV_per_atom": 34}, "notes_on_the_results": {"notes": ["The lowest orders that were compared lie within 1 meV per magnetic atom of each other, so in this method the crystal would order only below about 10 K, if at all, unless other pairs of spins couple more strongly.", "The crystal's relaxation moved far from the starting structure.", "Through its 4 F, Sn shares an edge with 1 Sn, and corners with 2 V. Through its 6 F, V shares corners with 4 Sn. That count leaves out K.", "The crystal's strongest bonds, judged by their lengths, formed layers before its relaxation, and now form a three-dimensional network. A bond that joins them, K–F, has shortened from 3.84 to 3.31 Å.", "The SnF₂ in the mixture lies 5 meV per atom below a measured form, which is in space group C2/c (COD 1523455).", "The magnetic order is undecided, since the lowest states are too close to rank with confidence.", "Occupations of the d shells' natural orbitals, out of 1 for each spin, with U = 1 eV on V: V, majority 0.99 × 2, 0.24, 0.16, 0.13 and minority 0.20, 0.15, 0.10, 0.07, 0.06.", "The electrons with a U may settle in several states, and this is the lowest that a search found in this cell.", "The band gap is indirect, from a point near k = (0.31, −0.31, 0.46) to a point near k = (0.08, −0.25, 0.09). Both edges of the gap belong to the majority spin. The least direct gap within one spin lies at a point near k = (−0.22, 0.27, 0.48). Here k is in the reciprocal axes of the conventional cell."]}, "run_times": {"relaxation_and_ground_state": ["The learned potential PET-OMat, first guess at the structure, which DFT may not use (12 atoms): 15 s on 4 vCPUs (AMD EPYC).", "r²SCAN+U+rVV10 single point, 20 runs (spin-polarised): from 7 s (24 atoms, 32 k-points, light settings) to 56 s (24 atoms, 100 k-points) on 16 vCPUs, summing to 5.5 min.", "r²SCAN+U+rVV10 single point, 3 runs (12 atoms, light settings): from 7 s to 14 s (both of those: 32 k-points, spin-polarised) on 4 vCPUs, summing to 33 s.", "r²SCAN+U+rVV10 search for the lowest filling of the orbitals, 2 runs (12 atoms, spin-polarised, light settings): 13 s (18 k-points) and 40 s (12 k-points) on 4 vCPUs (AMD EPYC).", "r²SCAN+U+rVV10 relaxation, 2 runs (12 atoms, spin-polarised): 19 s (60 k-points, 2 steps) and 26 s (48 k-points, 13 steps) on 16 vCPUs (AMD EPYC).", "r²SCAN+U+rVV10 single point with band energies, 3 runs (12 atoms, spin-polarised): from 8 s (36 k-points, bands at 21 k-points) to 26 s (200 k-points, bands at 191 k-points) on 16 vCPUs, summing to 51 s.", "r²SCAN+U+rVV10+SOC single point with band energies (12 atoms, 36 k-points, bands at 21 k-points): 19 s on 16 vCPUs (Intel Xeon).", "Together these used 2.1 vCPU-hours."]}}